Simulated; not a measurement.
{"formula": "Hf2GaGe", "space_group": "P2_1/m", "property": "Bader charges", "method": {"name": "r²SCAN, with Bader's analysis of the density", "program": "our DFT code", "known_error": "In our tests on over 100 crystals, our DFT code's and VASP's mean charges of an element differed by 0.01 e in the median, and by about 0.3 e at most, in perchlorates, where our DFT code's match a calculation with all the electrons."}, "notes": ["A Bader charge is not an oxidation state: in a salt it's usually smaller, and in an alloy it also counts how the atoms share the space.", "Our own script averages the atoms' charges, and gives any maximum of the density on a bond between two like atoms of a non-metal or metalloid to those atoms.", "Electrons between the atoms, as in an electride, count as an atom's unless the density has a maximum there.", "The values leave out spin–orbit coupling."], "structure": {"cell": {"a": 5.361, "b": 3.798, "c": 7.617, "beta": 110.17}, "sites": [["Hf", "2e", 0.2099, 0.25, 0.427], ["Hf", "2e", 0.7164, 0.25, 0.93], ["Ga", "2e", 0.6179, 0.25, 0.2932], ["Ge", "2e", 0.1255, 0.25, 0.7931]], "relaxed_in": "r²SCAN", "starting_structure": "a calculated one from the Alexandria database"}, "values": {"mean_charges_e": {"Hf": 1.37, "Ga": -1.18, "Ge": -1.55}, "mean_basin_volumes_Å3": {"Hf": 15.6, "Ga": 19.9, "Ge": 21.8}}, "ground_state": {"method": "r²SCAN", "program": "our DFT code", "energy_above_hull_meV_per_atom": 0, "magnetic_order": "none"}, "run_times": {"this_property": ["Our DFT code, r²SCAN single point with Bader charges (8 atoms, 630 k-points): 21 s on 16 vCPUs (AMD EPYC)."]}}